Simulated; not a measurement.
{"material": "amorphous As₃₂Ge₃₂Se₃₆", "nominal_atomic_percent": {"As": 32.0, "Ge": 32.0, "Se": 36.0}, "how_its_cells_were_made": "A learned potential (a NEP) cooled 6 melts of about 100 atoms (starting temperature 1200 K) at 0.7 K/ps, under 0.3 GPa, and another, PET-MAD, annealed them. VASP, in r²SCAN+rVV10 without spin, then relaxed each glass's atoms and volume at 0 K. The melts were cooled under a load, which was chosen to bring six trial glasses near their measured densities. So fast a quench leaves more disorder than a real glass has, and the composition may really crystallise or unmix.", "cell": "Number 2 of 6. One cell's values scatter about the glass's.", "atoms_in_the_cell": {"As": 32, "Ge": 32, "Se": 36}, "structure": {"method": "A learned potential's quench, last relaxed in r²SCAN+rVV10 by our DFT code.", "cubic_cell_side_angstrom": 13.916, "positions_angstrom": {"As": [[11.04, 5.96, 11.45], [13.77, 1.49, 2.74], [0.82, 4.56, 11.81], [12.5, 2.01, 7.64], [4.51, 11.56, 2.74], [3.63, 10.13, 5.65], [5.57, 2.79, 6.25], [3.07, 2.01, 4.23], [1.55, 5.03, 5.98], [1.03, 7.0, 9.11], [0.78, 1.78, 6.56], [5.51, 1.89, 3.94], [5.72, 8.18, 8.32], [9.78, 7.6, 10.07], [4.75, 5.64, 4.37], [6.88, 7.99, 6.15], [2.45, 7.09, 7.03], [2.31, 3.4, 7.66], [1.43, 12.61, 13.78], [4.34, 10.25, 7.95], [8.89, 4.34, 0.7], [6.44, 4.43, 0.72], [6.24, 13.06, 5.81], [12.4, 4.35, 8.36], [8.38, 12.84, 1.45], [5.9, 13.24, 1.53], [2.22, 1.23, 2.07], [0.99, 2.22, 12.67], [3.99, 12.49, 4.99], [4.41, 6.12, 8.22], [5.66, 9.35, 4.49], [10.78, 10.02, 2.0]], "Ge": [[7.85, 3.04, 9.95], [3.2, 6.82, 10.26], [12.97, 13.03, 3.09], [12.15, 9.61, 8.97], [6.49, 11.41, 7.62], [5.7, 2.05, 0.37], [4.42, 7.72, 3.11], [2.38, 12.67, 2.12], [8.41, 10.39, 10.24], [13.03, 5.44, 6.24], [3.69, 1.96, 12.56], [11.67, 6.7, 3.62], [3.54, 13.37, 12.8], [8.96, 5.92, 12.76], [2.12, 10.15, 10.85], [13.03, 2.27, 0.5], [2.72, 4.43, 3.82], [8.99, 12.98, 4.96], [11.34, 1.61, 5.29], [13.16, 12.71, 8.16], [10.13, 9.38, 13.56], [6.24, 4.12, 3.14], [9.38, 2.46, 13.05], [7.98, 3.16, 6.14], [13.72, 1.35, 10.6], [0.77, 4.52, 9.28], [2.09, 0.49, 9.85], [2.68, 7.93, 0.45], [10.68, 13.04, 10.82], [13.42, 5.92, 1.92], [7.83, 6.39, 9.0], [11.87, 7.95, 12.61]], "Se": [[13.03, 7.68, 5.44], [8.8, 0.64, 3.1], [7.14, 5.32, 11.19], [5.49, 0.74, 7.46], [9.04, 4.33, 7.96], [0.05, 10.43, 7.73], [1.72, 10.29, 13.34], [11.12, 7.67, 8.09], [9.39, 11.4, 12.43], [3.91, 2.03, 10.1], [11.11, 0.94, 13.79], [8.21, 8.0, 13.7], [8.57, 10.81, 2.74], [0.88, 11.67, 3.69], [10.13, 2.82, 10.83], [11.81, 12.02, 1.21], [7.38, 1.22, 12.69], [5.45, 12.06, 13.41], [11.7, 4.41, 4.63], [12.09, 4.44, 0.51], [7.25, 12.5, 9.59], [8.21, 9.87, 6.84], [13.09, 9.38, 11.14], [1.65, 4.67, 1.71], [2.15, 8.3, 2.89], [4.15, 8.7, 11.32], [13.34, 7.95, 0.59], [3.11, 5.22, 12.05], [9.2, 1.11, 6.62], [3.4, 12.44, 10.57], [1.69, 13.62, 7.57], [13.21, 12.82, 10.9], [5.11, 7.88, 0.89], [8.42, 4.37, 4.15], [11.82, 12.93, 5.19], [10.46, 11.35, 8.88]]}}, "density": {"method": "The volume that VASP's r²SCAN+rVV10 gave after the learned potential's quench.", "known_error": "It was about 4% under the measured density in 32 chalcogenide glasses and films.", "g_per_cm3": 4.66}, "thermal_conductivity": {"method": "Calculated by the harmonic theory of Allen and Feldman, in r²SCAN+rVV10 without spin, by our plane-wave PAW DFT code. That relaxed the cell's atoms again at its volume, to 0.003 eV/Å, and found its force constants by perturbation theory, at 300 eV and Γ. They were interpolated to 4×4×4 wavevectors, with the long-ranged forces of the Born charges. A mode's diffusivity sums its couplings to the others by the heat flux, and we gave that sum's delta function a Gaussian's standard deviation of 0.44 meV, which is four spacings of the lower half of the modes. The modes have Bose–Einstein statistics, and the structure is frozen at every temperature. Anharmonicity, the long free paths of sound waves, any electrons' heat and a film's interfaces are left out.", "known_error": "It usually reads low, and it failed its check on changes. For about 35 chalcogenide glasses and films at room temperature, it gave a median of about 0.75 of the measured value, and 0.6 to 1.15 for eight in ten. Most bulk selenides read about 0.7, as did Ge₂Sb₂Te₅, the best-measured film, while one laboratory's films and two Te-rich glasses mostly read high. It followed the changes among bulk Ge–Ga–Se glasses, but among like tellurides it did worse than assuming none. Other temperatures are unchecked, and many such glasses soften or crystallise below 600 K.", "at_300_k_w_per_m_k": 0.187, "along_x_y_and_z_at_300_k_w_per_m_k": [0.182, 0.189, 0.189], "by_temperature_w_per_m_k": {"100 K": 0.166, "150 K": 0.178, "200 K": 0.183, "250 K": 0.185, "300 K": 0.187, "400 K": 0.188, "500 K": 0.189, "600 K": 0.189}}, "dielectric_response": {"method": "Perturbation theory in r²SCAN+rVV10 by our DFT code, on one shifted k-point, with the ions' part from the harmonic modes at Γ. One soft mode can dominate that part in a cell.", "known_error": "These weren't checked against measurements, and defect levels in a quenched cell's gap can inflate them. In 99 chalcogenide cells the electronic constant was a median 6% above that of a method in VASP, and the static one 9%. In this cell, the program warned that the k-points may be too few for this response.", "electronic_dielectric_constant": 11.9, "static_dielectric_constant": 17.5, "mean_born_charges_e": {"As": -0.09, "Ge": 2.05, "Se": -1.74}}, "run_times": ["r²SCAN+rVV10 relaxation, perturbation theory with a field and Allen–Feldman sums in our DFT code (100 atoms): 1,052 s on 16 vCPUs (AMD EPYC)."]}